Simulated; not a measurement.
{"formula": "Cs2GeCl6", "space_group": "Fm-3m", "property": "electric field gradients and quadrupole couplings", "method": {"name": "r²SCAN+rVV10", "program": "dft", "known_error": "In our tests on 74 crystals, 83 quadrupole couplings of various elements lay typically 10% from the measured ones, and within 25% four times in five, though small ones can be far off."}, "notes": ["The gradients are for atoms at rest. Vzz is the tensor's principal value of largest size. A coupling is the size of eQVzz/h, for the isotope's tabulated quadrupole moment Q (Stone, IAEA, INDC(NDS)-0833, 2021).", "The remaining notes are on the crystal's structure and ground state.", "The gap of a halide in r²SCAN+rVV10 is typically 25 to 35% too narrow, by our tests."], "values": {"sites": {"Cs": {"Vzz_1e21_V_per_m2": 0.0}, "Ge": {"Vzz_1e21_V_per_m2": 0.0}, "Cl": {"Vzz_1e21_V_per_m2": 19.9, "asymmetry": 0.0, "Vzz_axis": "along ⟨100⟩ (towards a neighbouring Ge)", "isotope": "35Cl", "quadrupole_coupling_size_MHz": 39.4, "highest_NQR_line_MHz": 19.7}}}, "structure": {"cell": {"a": 10.147}, "sites": [["Cs", "8c", 0.25, 0.25, 0.25], ["Ge", "4a", 0, 0, 0], ["Cl", "24e", 0.2281, 0, 0]], "relaxed_in": "r²SCAN+rVV10", "starting_structure": "a measured one from the Crystallography Open Database"}, "ground_state": {"method": "r²SCAN+rVV10", "program": "dft", "energy_above_hull_meV_per_atom": 0, "magnetic_order": "none"}, "notes_on_the_results": {"notes": ["Among the atoms of Cl, Vzz lies along 3 different directions.", "By Löwdin's projections, Cl's p orbital along the axis of Vzz holds 1.56 electrons, and the two across it 1.89 each on average. These counts move charge from anions to cations, so they compare only between sites with like neighbours, and to about 0.03 electron. In our tests such counts followed large changes of a gradient, but not always those of about 10%."]}, "run_times": {"this_property": ["r²SCAN+rVV10 single point with electric field gradients (9 atoms, 6×6×6 k-mesh): 10 s on 4 vCPUs (AMD EPYC).", "r²SCAN+rVV10 single point (9 atoms, 6×6×6 k-mesh): 12 s on 4 vCPUs (AMD EPYC).", "Together these used 88 vCPU-seconds."]}}